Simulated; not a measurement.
{"film": "amorphous In–Ga–Zn oxide (In:Ga:Zn = 1:3:2)", "defect": "an oxygen vacancy", "method": "Plane-wave PAW DFT in VASP 6.6.1, with the potentials In_d, Ga_d_GW, Zn, O and H, at 450 eV, in a periodic amorphous cell of about 72 metal atoms, made self-consistent at the one k-point (¼, ¼, ¼). Each run begins with a rough one in PBEsol, which in a charged cell gives a BRMIX warning, as it starts from neutral atoms. Every run is a single point at a structure that r²SCAN relaxed in our DFT code, in a cell that a learned potential had quenched. A defect's structure is a minimum from a search about one site. It needn't be the lowest there, nor its charge the stable one. The cell has one defect for about 100 O, and a uniform background cancels any charge. Its O are matched to the perfect film's by the least movement, which also names any vacant site, and a distance from the defect is from the nearest of that site and its H. r²SCAN and LAK are meta-GGAs, and HSE06 is a screened hybrid. A quadrupole coupling, as NMR sees it, is C_Q = eQV_zz/h, where V_zz is the largest principal value in size of the electric field gradient at the nucleus, with the atoms at rest and no spin. η is that tensor's asymmetry, from 0 to 1, and near 1 the sign of C_Q means little. Q is 2.85783 for ²H, −25.58 for ¹⁷O, 772 for ¹¹⁵In, 107 for ⁷¹Ga and 122 for ⁶⁷Zn, in mb (Pyykkö, Mol. Phys. 116, 1328, 2018), the last good to 8%. The cores are frozen, so their polarisation is left out. The atoms described are any H, any hydroxyl's O, the nearest metal to any H on metal and, where electrons are trapped, the nearby metal or pair of metals whose spheres gain most s electrons in r²SCAN. Beside an H, those must also match the metals that hold the electrons in our DFT code. If that leaves no O or no metal, the most changed one is added, which is that within 4 Å whose 1s level the defect moves most, up or down. In, Ga and Zn count as bonded to O within 2.65, 2.35 and 2.5 Å, and to H within 2.45, 2.2 and 2.25, and H to O within 1.3.", "film's_making": "The film is modelled by 8 cubic, periodic and stoichiometric cells of 168 atoms, with no surface and no hydrogen of their own. A learned potential cooled each from a melt, at 10 K/ps from 1,900 to 700 K, at no pressure. r²SCAN relaxed the cells to zero pressure, though a cube keeps a shear stress of about 1 GPa, and aged them: it put a vacancy (neutral, and +2) or a proton at each O, or a hydride beside each metal atom, relaxed, undid that and relaxed again, and kept any form that was over 0.04 eV lower with no O–O or metal–metal bond. A wider search can still find lower ones. A sputtered or ALD film isn't made so, and its structure may differ.", "known_errors": "Against PySCF's r²SCAN with all electrons in 11 small molecules, the gradients at In, Ga and Zn were on average 10 to 12% too small with the usual potentials, and 2 to 4% with semicore ones, which free the next s and p shells. With either they were about 4% too small at O, and 3% too large at H. In four cells of amorphous InGaZnO₄, semicore potentials raised In's by 10%, Ga's by 9% and Zn's by 4%. No value here is corrected for that. In five defects' cells with the usual potentials, a cutoff of 600 eV or four k-points moved an element's in r²SCAN by under 1% on average. No larger cell was tried, and no second code has repeated a film.", "lab_check": "Against seven measured couplings of Zn, Ga and O in crystalline oxides and hydroxides, r²SCAN's median miss was 20%, which misses our bar of 15%, LAK's 20% and HSE06's 18%. r²SCAN's were 20 to 26% too small at three Ga, 43% at the one Zn, and up to 17% too large at three O. With semicore potentials, which we tried afterwards, its median miss was 18%. We found none at In or H, or in a film.", "series": "Quadrupole couplings: oxygen vacancies in amorphous In–Ga–Zn oxide (In:Ga:Zn = 1:3:2)", "cell": {"name": "cell 1, site 116", "atoms_with_no_defect": "In12 Ga36 Zn24 O96", "side_Å": 12.82, "film's_density_g/cm³": 5.48}, "charge": "0", "metals_about_the_vacant_site_in_the_perfect_film": "InGa3", "atoms_within_4_Å_of_the_defect_or_described_below,_by_their_numbers_in_this_cell,_xyz_in_Å": "the vacant site: 0.00 0.00 0.00; Ga 21: -0.03 -1.12 -0.90; Ga 15: -0.64 -0.27 1.38; Ga 34: 2.10 0.71 -0.81; O 132: 0.91 2.11 -0.61; O 136: -1.43 -0.32 -1.90; In 5: -1.38 1.88 -0.71; O 157: -1.67 1.26 1.28; O 163: 1.28 -0.38 -2.12; O 154: 2.65 -0.37 0.58; O 145: 0.65 0.24 2.72; O 98: 0.32 -2.96 -0.73; O 137: -1.57 -1.69 2.08; Ga 46: 2.12 -0.78 2.25; Zn 49: -0.56 -3.14 1.14; O 164: 1.21 -2.45 2.34; In 4: -0.20 0.22 -3.69; O 96: -1.39 2.33 -2.82", "nuclei": [{"nucleus": "¹⁷O of atom 132", "is": "the most changed O within 4 Å", "neighbours_(and_how_many_O_each_metal_has)": "Ga at 1.85 Å (4 O), Ga at 1.86 Å (4 O), In at 2.30 Å (6 O)", "from_the_defect_Å": 2.38, "in_the_perfect_film": "Ga at 1.82 Å (4 O), Ga at 1.86 Å (5 O), In at 2.25 Å (6 O)", "moved_from_there_Å": 0.21, "in_the_perfect_film_in_r²SCAN": {"C_Q_MHz": 4.85, "η": 0.74}, "C_Q_MHz": {"r²SCAN": 5.77, "LAK": 5.39, "HSE06": 6.0}, "η": {"r²SCAN": 0.45, "LAK": 0.45, "HSE06": 0.46}}, {"nucleus": "⁷¹Ga of atom 21", "is": "a metal with a share of the trapped electrons", "neighbours": "O at 1.88, 1.90 and 1.94 Å; nearest metal Ga at 2.51 Å", "from_the_defect_Å": 1.44, "in_the_perfect_film": "O at 1.81, 1.82, 1.87 and 1.91 Å; nearest metal Ga at 2.85 Å", "moved_from_there_Å": 0.48, "s_electrons_gained_in_r²SCAN": 0.07, "in_the_perfect_film_in_r²SCAN": {"C_Q_MHz": -21.7, "η": 0.5}, "C_Q_MHz": {"r²SCAN": 20.8, "LAK": 21.6, "HSE06": 21.6}, "η": {"r²SCAN": 0.06, "LAK": 0.12, "HSE06": 0.06}}, {"nucleus": "⁷¹Ga of atom 15", "is": "a metal with a share of the trapped electrons", "neighbours": "O at 1.84, 1.85 and 1.92 Å; nearest metal Ga at 2.51 Å", "from_the_defect_Å": 1.55, "in_the_perfect_film": "O at 1.79, 1.82, 1.86 and 1.86 Å; nearest metal Ga at 3.01 Å", "moved_from_there_Å": 0.39, "s_electrons_gained_in_r²SCAN": 0.07, "in_the_perfect_film_in_r²SCAN": {"C_Q_MHz": -17.8, "η": 0.69}, "C_Q_MHz": {"r²SCAN": 15.5, "LAK": 16.4, "HSE06": 16.3}, "η": {"r²SCAN": 0.14, "LAK": 0.24, "HSE06": 0.18}}], "other_atoms_within_4_Å": {"columns": "the atom (and its neighbours), its distance from the defect in Å, C_Q in MHz in the perfect film in r²SCAN, the same here in r²SCAN, LAK and HSE06, and η here in r²SCAN", "rows": ["Ga 34 (4 O, was 5 O) 2.36 -14.5 -12.6 -12.7 -13.1 0.67", "O 136 (In2GaZn, was InGaZn) 2.40 4.86 1.00 0.93 1.02 0.28", "In 5 (6 O) 2.43 122 -186 -185 -195 0.55", "O 157 (InGa2) 2.46 3.96 4.60 4.24 4.81 0.56", "O 163 (InGa2Zn) 2.50 1.93 2.98 2.79 3.11 0.74", "O 154 (Ga2Zn) 2.74 -5.31 -5.83 -5.55 -6.03 0.74", "O 145 (Ga3) 2.80 5.87 5.63 5.28 5.84 0.30", "O 98 (Ga2Zn) 3.07 5.24 -4.22 -3.98 4.40 0.99", "O 137 (GaZn2) 3.11 3.49 1.97 1.83 2.10 0.82", "Ga 46 (4 O) 3.19 16.8 16.0 16.0 16.5 0.13", "Zn 49 (5 O) 3.39 -20.1 -17.4 -17.8 -18.0 0.39", "O 164 (Ga2Zn2) 3.60 3.67 3.95 3.84 4.04 0.25", "In 4 (6 O) 3.71 199 183 180 191 0.32", "O 96 (In3Ga) 3.92 2.43 2.83 2.64 2.99 0.79"]}, "run_times": ["r²SCAN ground state, with core levels and field gradients, in VASP, 2 runs (167 to 168 atoms): 764 to 909 s each on 16 vCPUs (AMD EPYC, Intel Xeon).", "LAK ground state, with core levels and field gradients, in VASP (167 atoms): 1,279 s on 16 vCPUs (AMD EPYC).", "HSE06 ground state, with core levels and field gradients, in VASP (167 atoms): 4,097 s on 16 vCPUs (AMD EPYC)."]}